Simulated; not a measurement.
{"reaction": "[Cu(C₃H₄N₂)(H₂O)₅]²⁺ + C₃H₄N₂ ⇌ [Cu(C₃H₄N₂)₂(H₂O)₄]²⁺ + H₂O", "what": "Binding of C₃H₄N₂, to give Cu(II) with 2 × pyrazole, at a net charge of +2", "ligand": {"name": "pyrazole", "as_a_neutral_molecule": "C₃H₄N₂", "SMILES_without_its_movable_protons,_and_with_its_donors_numbered": "c1cc[n-:1][n:2]1"}, "about": "An equilibrium in water at 25 °C and infinite dilution, of the sort that decides what wet etches, cleans and polishes dissolve and keep in solution. A complex here has one central atom, and is given in its lowest form found, with whatever number of bound waters that has. Ions and ligands are crossed to fill series, so many of these species would really precipitate, polymerise or react further, or form too slowly to be seen, and none of that is considered.", "series": ["Binding of C₃H₄N₂, to give M(II) with 2 × pyrazole, at a net charge of +2", "Binding of L, with a charge of 0, to give Cu(II) with 2 × L, at a net charge of +2", "Binding of C₃H₄N₂, to give Cu(II) with n × pyrazole, at a net charge of +2"], "method": {"solvent": "There are two models of the water, both inside a continuum. The fuller one gives each solute 12 explicit outer waters, beyond any that are bound to its centre. The other has no outer waters. The continuum has no hydrogen bonds, and hydrates small or highly charged ions too weakly, so without outer waters a reaction that neutralises charge is often too favourable by many powers of ten.", "structures": "The learned potential OrbMol-v2, with a cheap continuum and corrections from DFT, searched the number of bound waters, the donors, the protons' places, the shape and the conformation. The lowest forms were then relaxed in B3LYP-D4 by PySCF, in C-PCM water with SMD's radii, with def2-SVP on H to F, def2-TZVP on heavier atoms (less the main groups' f functions), and diffuse functions on N, chalcogens and halogens. They were ranked by their free energy in ωB97M-V, the main method, less 8 kJ/mol for each bound water, which is our estimate of its gain from outer waters. The lowest was given outer waters, as were any close second and any likely form with one or two more bound waters, which may last only among outer ones. The lowest of those was then taken, by that method and the potential's vibrations, or by DFT's own where those were in doubt. It's used in every method. The model with no outer waters uses the form from which that cluster was begun, which needn't be its own lowest. Except under its clusters, a species is described below as it is with no outer waters.", "outer_waters": "The learned potential searched about 250 arrangements of the outer waters on that form, and B3LYP-D4 relaxed the whole of the likeliest cluster in which the solute keeps its protons and ligands. Its vibrations are from one-sided differences of DFT's forces, less the potential's estimate of their anharmonic error. A solute X has the chemical potential of X(H₂O)₁₂, less that of (H₂O)₁₂ at a twelfth of the liquid's concentration. One minimum so stands for the liquid's many arrangements. Bound waters may come off as it relaxes, which leaves more than 12 outer ones, and those further ones are subtracted at water's own chemical potential. The solute's conformation isn't searched again among the waters, so it may keep an inner hydrogen bond that they would really open. A free ligand, or an ion with only water's ligands, usually has the mean of two or three independent searches. Any CCSD(T) value with outer waters is ωB97M-V's, plus what CCSD(T) changes in the reaction without them, in which each proton is for this counted as H₃O⁺ less H₂O. There is none if a species has another form among the waters.", "free_energies": "All methods share the terms for nuclear motion: a rigid rotor with B3LYP-D4's unscaled harmonic vibrations, from differences of its forces, with Grimme's free-rotor entropy for modes under about 100 cm⁻¹. Small imaginary wavenumbers, which waters' nearly free turns often give, count as real. The terms include the spin's multiplicity and the symmetry number, which for a complex and its clusters is that of its donors on the nearest ideal polyhedron, halved if it's chiral and its ligand isn't. A linear complex has the whole molecule's, if that is larger. Other forms, conformers and orbital degeneracy aren't counted. Solutes are at 1 mol/L, and water is the pure liquid.", "energies": "Final energies are single points by PySCF, in the def2-TZVPD basis with density fitting, in SMD's continuum of water at 25 °C, with SMD18's radii for Br and I and at least 2 Å for each metal. Elements past Kr have def2's scalar-relativistic core potentials, and there is no other relativity, no spin–orbit coupling and no counterpoise correction. The second continuum is C-PCM, with 1.2 times the van der Waals radii (1.32 Å for H, and at least 2.4 Å for metals) and no surface tensions. The values in a vacuum are on the same structures. There most ions with two or more negative charges don't bind their last electrons, which only the basis holds in. Open shells are unrestricted. Several fillings of the centre's open shell were tried where its levels lie close.", "water": "With outer waters, a water molecule's chemical potential is the step from (H₂O)₁₂ to (H₂O)₁₃, by the means of about 16 searches of each. Without them, it's that of one molecule in the continuum, at 55.34 mol/L.", "properties": "Charges, spins and Wiberg's bond orders are of ωB97M-V's orbitals in SMD, in intrinsic atomic orbitals that are built on the free atoms' Hartree–Fock orbitals. The frontier levels are that calculation's too, where the lowest empty one is often a diffuse state, and the dipole is about the centre of mass.", "tests": "Of 464 species that were searched again with twice the starts, 13 came out over 14 kJ/mol lower with outer waters, which is 2.5 powers of ten in a constant, and 13 as much higher. The largest fall was 25 kJ/mol. Of 925 searches of outer waters on ions that had several, 1 ended over 25 kJ/mol above their middle one, or the lower of two. Such a stray is left out, but wouldn't be noticed in a complex with a ligand, which nearly always has only one. In 189 reactions with no outer waters, ωB97M-V/def2-QZVPPD was 2.9 kJ/mol from the main method on average (4.2% of their free energies' mean size). In 189 reactions with no outer waters, ωB97M-V by Psi4 was 0.9 kJ/mol from the main method on average (1.3% of their free energies' mean size).", "runs": "The runs below include those on rival forms, whose warnings needn't apply to the forms that are used."}, "results": [{"model": "with 12 outer waters", "equation": "[Cu(C₃H₄N₂)(H₂O)₅]²⁺ + C₃H₄N₂ ⇌ [Cu(C₃H₄N₂)₂(H₂O)₄]²⁺ + H₂O", "known_error": "Against 553 binding constants that were measured, or follow from measured constants, ωB97M-V's values with 12 outer waters were 2.5 powers of ten off on average (50% of their mean size), with a mean error of +1.8. The other methods' average misses were: PBE0-D3(BJ) 3.3, r²SCAN-D4 2.9, CCSD(T) 2.5 (on 131). Between like-charged cases that differ only in the ion or the ligand, the 2741 changes were off by 67% of their measured mean size, and 92% of the 1754 of a power of ten or more had the right sign. Within one oxidation state, the 2708 changes were off by 67% of their measured mean size, and 92% of the 1736 of a power of ten or more had the right sign. The check of ωB97M-V, whose marks were 2 powers of ten, 50% and 85%, was missed. For the 270 with a ligand that we class, like this one, as binding by one donor, the mean error was +0.3, with a standard deviation of 1.9. For the 78 with this case's charges, the mean error was +2.4, with a standard deviation of 1.8. For the 59 with this ion, the mean error was +2.8, with a standard deviation of 2.0. Too few have this ligand to give an error for those.", "scatter": "Independent searches of one solute's outer waters scatter by about 6 kJ/mol, which here is a standard deviation of about 1.5 in the value.", "log₁₀ K of binding": {"ωB97M-V": 4.9, "PBE0-D3(BJ)": 5.0, "r²SCAN-D4": 4.0}, "agreement": "The 3 methods agree in sign, and span 1.0, or 20% of ωB97M-V's value. They share the structures and the model of the water, whose errors aren't in that spread."}, {"model": "with no outer waters", "equation": "[Cu(C₃H₄N₂)(H₂O)₅]²⁺ + C₃H₄N₂ ⇌ [Cu(C₃H₄N₂)₂(H₂O)₄]²⁺ + H₂O", "known_error": "Against 553 binding constants that were measured, or follow from measured constants, ωB97M-V's values with no outer waters were 9.3 powers of ten off on average (185% of their mean size), with a mean error of +9.3. The other methods' average misses were: PBE0-D3(BJ) 10.0, r²SCAN-D4 10.1, LC-ωPBE-D3(BJ) 10.4, CCSD(T) 9.1 (on 188). Between like-charged cases that differ only in the ion or the ligand, the 2741 changes were off by 121% of their measured mean size, and 93% of the 1754 of a power of ten or more had the right sign. Within one oxidation state, the 2708 changes were off by 120% of their measured mean size, and 93% of the 1736 of a power of ten or more had the right sign. The check of ωB97M-V, whose marks were 2 powers of ten, 50% and 85%, was missed. For the 270 with a ligand that we class, like this one, as binding by one donor, the mean error was +6.9, with a standard deviation of 5.1. For the 78 with this case's charges, the mean error was +4.3, with a standard deviation of 3.5. For the 59 with this ion, the mean error was +9.6, with a standard deviation of 5.4. Too few have this ligand to give an error for those.", "log₁₀ K of binding": {"ωB97M-V": 3.5, "PBE0-D3(BJ)": 4.1, "r²SCAN-D4": 3.7, "LC-ωPBE-D3(BJ)": 5.0}, "agreement": "The 4 methods agree in sign, and span 1.5, or 43% of ωB97M-V's value. They share the structures and the model of the water, whose errors aren't in that spread.", "in_another_continuum": {"ωB97M-V in C-PCM": 4.5}}], "free_energy's_parts_kJ_per_mol": {"ωB97M-V energy in a vacuum": -101.8, "ωB97M-V SMD solvation": 62.7, "B3LYP-D4 nuclear motion, with spin and symmetry": 19.1, "total with no outer waters": -20.0, "ωB97M-V change to the model with outer waters": -7.9, "total with 12 outer waters": -27.9}, "species": [{"species": "[Cu(C₃H₄N₂)(H₂O)₅]²⁺", "spin": "doublet", "spins_tried": ["doublet"], "ωB97M-V_⟨S²⟩": 0.751, "coordination_number": 6, "shape": "octahedral", "opposite_each_other": ["H₂O and H₂O", "H₂O and H₂O", "H₂O and ring N of C₃H₄N₂"], "bonds_to_the_centre": [{"donor": "ring N of C₃H₄N₂", "B3LYP-D4_lengths_Å": [1.966], "ωB97M-V_bond_orders": [0.27]}, {"donor": "H₂O", "B3LYP-D4_lengths_Å": [2.015, 2.079, 2.079, 2.298, 2.359], "ωB97M-V_bond_orders": [0.18, 0.15, 0.15, 0.07, 0.06]}], "ωB97M-V_charges_e": {"Cu": 1.45, "C₃H₄N₂": 0.15, "H₂O, on average": 0.08}, "ωB97M-V_spin_on_the_centre": 0.78, "the_ligands'_movable_protons_are_on": {"ring N": 1}, "most_positive_proton": {"on": "O", "ωB97M-V_charge_e": 0.442, "B3LYP-D4_bond_length_Å": 0.973}, "ωB97M-V_levels_eV": {"highest filled": -9.97, "lowest empty": -0.981}, "ωB97M-V_dipole_D": 9.96, "ωB97M-V_SMD_solvation_energy_kJ_per_mol": -839.1, "B3LYP-D4_zero_point_energy_kJ_per_mol": 512.1, "symmetry_number": 4, "searched": {"relaxations by the learned potential": 528, "constitutions ranked by DFT": 27, "forms that DFT began to relax": 10}, "other_forms": [{"form": "[Cu(C₃H₄N₂)(H₂O)₄]²⁺", "spin": "doublet", "shape": "square pyramidal", "donors": {"ring N of C₃H₄N₂": 1, "H₂O": 4}, "the_ligands'_movable_protons_are_on": {"ring N": 1}, "free_energy_above_it_with_no_outer_waters_kJ_per_mol": {"ωB97M-V": 7.1, "PBE0-D3(BJ)": 4.2, "r²SCAN-D4": 6.8, "LC-ωPBE-D3(BJ)": 1.0}}], "its_clusters_with_outer_waters": [{"hydrogen_bonds_given_to_the_outer_waters": 10, "hydrogen_bonds_taken_from_them": 4, "ωB97M-V_charge_on_them_e": 0.48, "B3LYP-D4_bonds_to_the_centre_Å": {"ring N of C₃H₄N₂": [1.984], "H₂O": [2.008, 2.056, 2.069, 2.381, 2.477]}, "ωB97M-V_chemical_potential_less_that_with_no_outer_waters_kJ_per_mol": -21.2}]}, {"species": "C₃H₄N₂", "spin": "singlet", "the_ligands'_movable_protons_are_on": {"ring N": 1}, "most_positive_proton": {"on": "N", "ωB97M-V_charge_e": 0.366, "B3LYP-D4_bond_length_Å": 1.018}, "ωB97M-V_most_negative_donor's_charge_e": -0.34, "ωB97M-V_levels_eV": {"highest filled": -9.419, "lowest empty": 1.356}, "ωB97M-V_dipole_D": 3.29, "ωB97M-V_SMD_solvation_energy_kJ_per_mol": -28.4, "B3LYP-D4_zero_point_energy_kJ_per_mol": 186.8, "symmetry_number": 1, "searched": {"relaxations by the learned potential": 132, "constitutions ranked by DFT": 1, "forms that DFT began to relax": 1}, "its_clusters_with_outer_waters": [{"hydrogen_bonds_given_to_the_outer_waters": 1, "hydrogen_bonds_taken_from_them": 2, "ωB97M-V_charge_on_them_e": -0.06, "ωB97M-V_chemical_potential_less_that_with_no_outer_waters_kJ_per_mol": 16.0}, {"hydrogen_bonds_given_to_the_outer_waters": 1, "hydrogen_bonds_taken_from_them": 2, "ωB97M-V_charge_on_them_e": -0.07, "ωB97M-V_chemical_potential_less_that_with_no_outer_waters_kJ_per_mol": 16.1}, {"hydrogen_bonds_given_to_the_outer_waters": 1, "hydrogen_bonds_taken_from_them": 2, "ωB97M-V_charge_on_them_e": -0.06, "ωB97M-V_chemical_potential_less_that_with_no_outer_waters_kJ_per_mol": 13.5}]}, {"species": "[Cu(C₃H₄N₂)₂(H₂O)₄]²⁺", "spin": "doublet", "spins_tried": ["doublet"], "ωB97M-V_⟨S²⟩": 0.752, "coordination_number": 6, "shape": "octahedral", "opposite_each_other": ["H₂O and H₂O", "H₂O and ring N of C₃H₄N₂", "H₂O and ring N of C₃H₄N₂"], "bonds_to_the_centre": [{"donor": "ring N of C₃H₄N₂", "B3LYP-D4_lengths_Å": [1.989, 1.996], "ωB97M-V_bond_orders": [0.25, 0.25]}, {"donor": "H₂O", "B3LYP-D4_lengths_Å": [2.051, 2.064, 2.341, 2.45], "ωB97M-V_bond_orders": [0.16, 0.15, 0.06, 0.05]}], "ωB97M-V_charges_e": {"Cu": 1.41, "C₃H₄N₂, on average": 0.14, "H₂O, on average": 0.08}, "ωB97M-V_spin_on_the_centre": 0.76, "the_ligands'_movable_protons_are_on": {"ring N": 2}, "most_positive_proton": {"on": "O", "ωB97M-V_charge_e": 0.441, "B3LYP-D4_bond_length_Å": 0.972}, "ωB97M-V_levels_eV": {"highest filled": -9.93, "lowest empty": -0.798}, "ωB97M-V_dipole_D": 12.52, "ωB97M-V_SMD_solvation_energy_kJ_per_mol": -774.0, "B3LYP-D4_zero_point_energy_kJ_per_mol": 639.4, "symmetry_number": 2, "searched": {"relaxations by the learned potential": 440, "constitutions ranked by DFT": 21, "forms that DFT began to relax": 9}, "other_forms": [{"form": "[Cu(C₃H₄N₂)₂(H₂O)₃]²⁺", "spin": "doublet", "shape": "square pyramidal", "donors": {"ring N of C₃H₄N₂": 2, "H₂O": 3}, "the_ligands'_movable_protons_are_on": {"ring N": 2}, "free_energy_above_it_with_no_outer_waters_kJ_per_mol": {"ωB97M-V": 2.0, "PBE0-D3(BJ)": -0.9, "r²SCAN-D4": 1.2, "LC-ωPBE-D3(BJ)": -3.5}}], "B3LYP-D4_harmonic_wavenumbers_cm⁻¹": "34 44 47 53 62 70 84 87 105 110 119 125 150 170 187 189 192 197 204 211 214 217 226 268 273 312 337 358 391 478 498 608 615 618 643 644 661 696 735 780 781 894 896 922 924 937 937 957 960 1050 1057 1069 1073 1138 1142 1206 1210 1288 1292 1400 1401 1443 1444 1520 1520 1561 1564 1568 1573 1576 1584 3264 3265 3272 3275 3282 3283 3485 3565 3733 3738 3761 3765 3809 3814 3842 3846", "B3LYP-D4_atoms_Å": "Cu 0.000 0.000 0.000; C 3.249 1.977 1.552; C 2.305 2.875 2.043; C 1.063 2.352 1.640; N 1.250 1.216 0.957; N 2.575 1.004 0.910; H 4.335 1.959 1.616; H 2.490 3.781 2.613; H 0.058 2.733 1.804; C -0.149 1.396 -3.883; C 0.673 2.409 -3.400; C 0.858 2.109 -2.039; N 0.192 0.990 -1.723; N -0.410 0.573 -2.849; H -0.562 1.202 -4.871; H 1.081 3.250 -3.954; H 1.429 2.643 -1.284; O -1.160 -1.402 -0.975; O -1.961 1.163 0.534; O -0.258 -1.080 1.725; O 1.972 -1.351 -0.539; H -0.392 -2.032 1.579; H -2.481 1.418 -0.244; H -2.033 -1.534 -0.569; H 2.084 -2.235 -0.157; H -0.748 -2.282 -1.006; H 2.917 0.171 0.424; H 2.149 -1.461 -1.486; H -0.978 -0.274 -2.826; H -2.586 0.691 1.106; H 0.492 -1.012 2.339", "forms_compared_with_outer_waters": {"about": "Each is from its own search, and as DFT left it. Their free energies are by ωB97M-V and the learned potential's vibrations, and are unsure by about 10 kJ/mol. ", "forms": [{"form": "[Cu(C₃H₄N₂)₂(H₂O)₄]²⁺", "spin": "doublet", "shape": "octahedral", "donors": {"ring N of C₃H₄N₂": 2, "H₂O": 4}, "the_ligands'_movable_protons_are_on": {"ring N": 2}, "free_energy_kJ_per_mol": 0}, {"form": "[Cu(C₃H₄N₂)₂(H₂O)₃]²⁺", "spin": "doublet", "shape": "square pyramidal", "donors": {"ring N of C₃H₄N₂": 2, "H₂O": 3}, "the_ligands'_movable_protons_are_on": {"ring N": 2}, "free_energy_kJ_per_mol": 8}]}, "its_clusters_with_outer_waters": [{"hydrogen_bonds_given_to_the_outer_waters": 8, "hydrogen_bonds_taken_from_them": 1, "ωB97M-V_charge_on_them_e": 0.55, "B3LYP-D4_bonds_to_the_centre_Å": {"ring N of C₃H₄N₂": [2.004, 2.018], "H₂O": [2.024, 2.042, 2.365, 2.545]}, "ωB97M-V_chemical_potential_less_that_with_no_outer_waters_kJ_per_mol": -23.0}], "the_first_cluster's_B3LYP-D4_atoms_Å": "Cu 0.000 0.000 0.000; C 2.850 2.045 2.155; C 1.770 2.736 2.698; C 0.636 2.193 2.065; N 1.012 1.241 1.205; N 2.349 1.165 1.269; H 3.920 2.115 2.333; H 1.799 3.525 3.446; H -0.416 2.438 2.187; C 0.337 1.647 -3.785; C 1.008 2.678 -3.137; C 1.004 2.316 -1.777; N 0.373 1.147 -1.617; N -0.022 0.757 -2.839; H 0.090 1.483 -4.832; H 1.441 3.569 -3.585; H 1.420 2.839 -0.920; O -0.969 -1.277 -1.236; O -2.012 1.162 0.441; O -0.294 -1.302 1.546; O 2.313 -0.986 -0.399; H -0.104 -2.241 1.281; H -2.503 1.265 -0.408; H -1.872 -1.580 -0.924; H 2.576 -1.794 0.101; H -0.471 -2.098 -1.481; H 2.808 0.464 0.672; H 2.388 -1.234 -1.345; H -0.544 -0.117 -2.921; H -2.558 0.577 1.000; H 0.269 -1.113 2.353; O -5.066 -0.630 -2.117; H -5.959 -0.418 -1.801; H -5.200 -1.048 -2.983; O 2.460 -1.992 -2.979; H 3.338 -2.424 -3.111; H 2.284 -1.474 -3.779; O -2.971 -0.964 2.030; H -3.299 -1.128 2.926; H -2.006 -1.168 2.037; O -3.318 1.535 -1.956; H -2.696 1.499 -2.697; H -3.931 0.778 -2.097; O 3.004 -3.236 1.035; H 2.097 -3.615 1.036; H 3.551 -3.803 0.438; O 0.328 -3.815 0.766; H 0.329 -3.823 -0.221; H -0.204 -4.574 1.047; O 1.147 -0.858 3.740; H 1.169 0.087 3.957; H 2.091 -1.103 3.555; O 4.874 -3.288 -3.071; H 5.027 -3.856 -3.844; H 5.647 -2.701 -3.038; O 3.678 -1.623 3.106; H 3.506 -2.270 2.377; H 4.101 -2.139 3.809; O 0.445 -3.472 -1.945; H 0.032 -4.046 -2.606; H 1.206 -3.023 -2.395; O -3.362 -2.105 -0.448; H -3.411 -1.743 0.464; H -4.019 -1.602 -0.976; O 4.575 -4.695 -0.662; H 4.214 -5.567 -0.882; H 4.680 -4.238 -1.527"}], "run_times": ["a search by a learned potential (OrbMol-v2, with a cheap continuum), with single points by B3LYP-D4 in C-PCM water in PySCF, 3 runs (3 to 25 atoms): 18 to 440 s each on 8 vCPUs (AMD EPYC, Intel Xeon).", "relaxation of the likeliest forms by B3LYP-D4 in C-PCM water, in PySCF, 2 runs (25 to 31 atoms): 1,253 to 1,302 s each on 16 vCPUs (AMD EPYC).", "a search by a learned potential (OrbMol-v2, with a cheap continuum), with single points and forces by B3LYP-D4 in C-PCM water in PySCF, 2 runs (25 atoms): 752 to 813 s each on 8 vCPUs (AMD EPYC).", "relaxation of the likeliest forms by B3LYP-D4 in C-PCM water, in PySCF (22 atoms): 134 s on 8 vCPUs (AMD EPYC).", "relaxation of the likeliest forms by B3LYP-D4 in C-PCM water, in PySCF, 2 runs (3 to 9 atoms): 17 to 26 s each on 4 vCPUs (AMD EPYC).", "vibrations by B3LYP-D4 in C-PCM water, in PySCF, 2 runs (3 to 9 atoms): 5 to 80 s each on 4 vCPUs (AMD EPYC, Intel Xeon).", "def2-TZVPD single points in PySCF, in four functionals in SMD water, and in ωB97M-V also in C-PCM and a vacuum, 6 runs (3 to 25 atoms): 11 to 1,302 s each on 4 vCPUs (AMD EPYC, Intel Xeon).", "vibrations by B3LYP-D4 in C-PCM water, in PySCF, 2 runs (22 to 25 atoms): 594 to 898 s each on 16 vCPUs (AMD EPYC).", "a search of outer waters by a learned potential (OrbMol-v2, with a cheap continuum), 6 runs (45 to 67 atoms): 779 to 1,643 s each on 32 vCPUs (AMD EPYC, Intel Xeon).", "relaxation with outer waters by B3LYP-D4 in C-PCM water, in PySCF, 3 runs (61 to 67 atoms): 1,562 to 2,037 s each on 32 vCPUs (AMD EPYC).", "vibrations with outer waters by B3LYP-D4 in C-PCM water, in PySCF, 14 runs (45 to 67 atoms): 1,292 to 4,335 s each on 32 vCPUs (AMD EPYC, Intel Xeon).", "def2-TZVPD single points in PySCF, in three functionals in SMD water, 3 runs (61 to 67 atoms): 1,434 to 2,643 s each on 32 vCPUs (AMD EPYC).", "relaxation with outer waters by B3LYP-D4 in C-PCM water, in PySCF, 3 runs (45 atoms): 387 to 581 s each on 16 vCPUs (AMD EPYC).", "def2-TZVPD single points in PySCF, in three functionals in SMD water, 3 runs (45 atoms): 629 to 768 s each on 16 vCPUs (AMD EPYC).", "a search by a learned potential (OrbMol-v2, with a cheap continuum), with single points and forces by B3LYP-D4 in C-PCM water in PySCF, 2 runs (31 atoms): 737 to 804 s each on 16 vCPUs (AMD EPYC, Intel Xeon).", "def2-TZVPD single points in PySCF, in four functionals in SMD water, and in ωB97M-V also in C-PCM and a vacuum, 4 runs (28 to 31 atoms): 953 to 1,200 s each on 8 vCPUs (AMD EPYC).", "vibrations by B3LYP-D4 in C-PCM water, in PySCF, 2 runs (28 to 31 atoms): 814 to 1,412 s each on 32 vCPUs (AMD EPYC)."]}